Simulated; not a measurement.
{"formula": "La2Pd5Cu2Ag", "space_group": "P4/mbm", "property": "orbital make-up of the electronic states", "method": {"name": "r²SCAN, with Löwdin's projections of the states", "program": "our DFT code", "known_error": "In our tests on 61 crystals, our DFT code and VASP agreed within 0.05 eV on a centre and 1 point on a share nine times in ten, but another choice of orbitals often changes a share by 10 to 60% of itself, and typically moves a centre by 0.1 eV, or by 0.3 for an early metal's d and 0.7 for a metal's p."}, "notes": ["Our DFT code projects the states on free atoms' orbitals, made orthogonal by Löwdin's method, and our own script averages over energy, so counts and shares are approximate.", "A shell's centre is the mean energy of the middle 80% of its filled states, over all its element's atoms, and its marks are the means around their 10% and 90% points. Its count includes its share of the bonds, so a formally empty shell has one too.", "Energies are from the Fermi level, and states are counted down to −12 eV, or −17 for La 5d. A shell may have gaps between its marks, so its centre is a mean and needn't be a level. Weight in a distant band can pull a mark far out, and the centre too.", "Densities of states are of both spins, and are converged to about 5%, except beside narrow peaks and in dips. Those at the Fermi level are averaged over about 0.1 eV, so beside a steep edge they take in its tail.", "The d shell of La is wide enough to take in part of the neighbours' states, so its weight in the filled states and at the Fermi level can be too high.", "The f shell of La is empty in the free atom, so its count is mixed in from other states, and its weight in the filled states and at the Fermi level depends much on the projection."], "caution": "Some of these results are doubtful; see the notes after them.", "values": {"filled_shells": {"La 5d": {"electrons_per_atom": 2.1, "centre_eV": -3.28, "lower_mark_eV": -5.2, "upper_mark_eV": -0.7}, "La 4f": {"electrons_per_atom": 0.2, "centre_eV": -2.59, "lower_mark_eV": -4.4, "upper_mark_eV": -0.5}, "Pd 4d": {"electrons_per_atom": 9.3, "centre_eV": -3.05, "lower_mark_eV": -4.8, "upper_mark_eV": -1.7}, "Cu 3d": {"electrons_per_atom": 9.7, "centre_eV": -3.34, "lower_mark_eV": -4.6, "upper_mark_eV": -2.0}, "Ag 4d": {"electrons_per_atom": 9.8, "centre_eV": -4.72, "lower_mark_eV": -5.3, "upper_mark_eV": -3.0}}, "states_at_the_fermi_level_per_eV_per_atom": 0.31, "mean_states_per_eV_per_atom_in_ranges_from_the_fermi_level": {"−1.5 to 0 eV": 0.43, "−0.3 to 0 eV": 0.26, "0 to 0.3 eV": 0.35, "0 to 1.5 eV": 0.5}, "shares_at_the_fermi_level_percent": {"La 5d": 30, "Pd 4d": 16, "La 4f": 4, "Cu 3d": 2, "Ag 4d": 1, "the rest": 47}, "states_at_the_fermi_level_per_eV_per_atom_of_its_element": {"La 5d": 0.47, "La 4f": 0.066, "Pd 4d": 0.1, "Cu 3d": 0.035, "Ag 4d": 0.018}}, "structure": {"cell": {"a": 9.499, "c": 3.969}, "sites": [["La", "4g", 0.1812, 0.6812, 0], ["Pd", "2c", 0, 0.5, 0.5], ["Pd", "8j", 0.0652, 0.2082, 0.5], ["Cu", "4g", 0.3834, 0.8834, 0], ["Ag", "2a", 0, 0, 0]], "relaxed_in": "r²SCAN", "starting_structure": "a calculated one from the Alexandria database"}, "ground_state": {"method": "r²SCAN", "program": "our DFT code", "energy_above_hull_meV_per_atom": 41, "magnetic_order": "none"}, "notes_on_the_results": {"notes": ["Within 1.5 eV of the Fermi level the density of states, per eV and atom and averaged over about 0.1 eV, is highest (1.09) at −1.40 eV. Within 1.5 eV of the Fermi level it is lowest (0.25) at −0.15 eV.", "The rest of the states lies in shells that aren't named, such as most elements' outer s, or in no orbital, as between the atoms. At the Fermi level it is so large that the named shells are a poor description. Most metals' empty p shells aren't projected on, so their neighbours' counts and shares take in part of that weight."]}, "run_times": {"this_property": ["Our DFT code, r²SCAN single point with density of states (20 atoms, 144 k-points, 833-point k-mesh for the density of states): 30 s on 16 vCPUs (AMD EPYC)."]}}